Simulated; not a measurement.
{"formula": "MgSb", "space_group": "Pbca", "property": "refractive index and optical absorption", "method": {"name": "r²SCAN+rVV10 by independent particles, moved to HSE06's gap, without excitons, local fields, phonons or spin–orbit coupling", "program": "dft", "known_error": "In our tests on 54 crystals with direct gaps over 1.2 eV, it missed the refractive index measured below the gap by 3% on average, while Abbe numbers were about a quarter too high, and absorption near the edge was often only half the measured."}, "notes": ["Local fields, which are strong in a molecule or a molecular ion, would lower the index most along its bonds, and can halve the birefringence. If p, d or f levels of Sb form a band edge, spin–orbit coupling mixes them, which can brighten a weak or forbidden transition, though not one that parity forbids, and can shrink the spread between polarisations.", "The onsets share the error of HSE06's gap. In our tests on 150 semiconductors to which it gave 1 to 4 eV, HSE06 missed the measured gap by 0.3 eV on average, and was up to about 1 eV too narrow in ionic ones.", "Coordinates of k are in the reciprocal axes of the conventional cell.", "The remaining notes are on the crystal's structure and ground state.", "Without spin–orbit coupling, a narrow gap in r²SCAN+rVV10 of a compound of Sb, Te, Hg or Tl can be too wide as well as too narrow."], "caution": "Some of these results are doubtful; see the notes after them.", "structure": {"cell": {"a": 6.295, "b": 8.444, "c": 8.501}, "sites": [["Mg", "8c", 0.0302, 0.1227, 0.1439], ["Sb", "8c", 0.1534, 0.5742, 0.9016]], "relaxed_in": "r²SCAN+rVV10", "starting_structure": "a guess, made by putting other elements into another crystal's structure, and relaxing or resizing it with learned potentials"}, "values": {"refractive_index_at_long_wavelengths": 3.51, "electronic_permittivity": 12.3, "refractive_index_at_589_nm": 4.94, "refractive_index_at_589_nm_by_polarisation": {"along a": 5.61, "along b": 4.47, "along c": 4.66}, "birefringence_at_long_wavelengths": 0.364, "birefringence_at_589_nm": 1.132, "abbe_number": null, "onset_of_direct_absorption_at_1_per_μm_eV": 1.61, "onset_above_band_gap_eV": 0.29, "onset_of_direct_absorption_at_10_per_μm_eV": 2.05, "direct_absorption_at_589_nm_per_μm": 13, "efficiency_of_an_ideal_solar_cell_0.5_μm_thick_by_direct_absorption_percent": 23.1}, "ground_state": {"method": "r²SCAN+rVV10", "program": "dft", "energy_above_hull_meV_per_atom": 44, "magnetic_order": "none"}, "notes_on_the_results": {"notes": ["Every transition is moved up by 0.18 eV, which makes the least direct gap 1.61 eV, as in HSE06. The band gap in HSE06 is 1.32 eV, and without phonons nothing is absorbed between the two.", "The transition across r²SCAN+rVV10's least direct gap, at a point near k = (0.33, 0.19, 0.11), is weak: its Kane energy 2|p|²/m is 0.87 eV, as a mean over polarisations (0.01 along a, 1.5 along b and 1.1 along c). The first transition at that point whose mean Kane energy is 1 eV or more lies 0.74 eV higher.", "Some polarisation reaches 1 per μm at 1.61 eV, and at 1.75 eV all of them do, a spread of 0.14 eV. By axis, it is first reached at 1.75 eV along a, 1.61 eV along b and 1.61 eV along c.", "Up to 9 eV, the mean ε₂, smoothed, has a peak of 20 at 2.7 eV.", "Light of 589 nm lies above the direct gap, so the index there is the real part of a complex one, which we haven't tested and which can change fast with the wavelength. The mean index rises by 0.2071 from 656 to 486 nm, for an Abbe number of 19.1, which doesn't count, since the crystal absorbs at or near those wavelengths.", "Sunlight (AM1.5G) offers 35.5 mA/cm² above the band gap of 1.32 eV, of which a film 500 nm thick on a mirror, with no reflection at its front, absorbs 24.9 by direct transitions. With only the radiative loss of a perfect absorber with that gap, a film's efficiency would be 23.1%.", "Spin–orbit coupling, which is left out, narrows the least direct gap by 0.07 eV, and may move the onsets by as much."]}, "run_times": {"this_property": ["HSE06 single point with band energies (16 atoms, 54 k-points, bands at 8 k-points): 41 s on 32 vCPUs (AMD EPYC).", "r²SCAN+rVV10 single point with independent-particle optics, 2 runs (16 atoms, 54 k-points): 32 s (1 k-point for the optics, 25 empty bands) and 17 min (81 empty bands) on 4 vCPUs (AMD EPYC).", "Together these used 92 vCPU-minutes."]}}